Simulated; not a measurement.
{"formula": "Al2O3", "space_group": "C2/m", "property": "effective masses", "method": {"name": "r²SCAN without spin–orbit coupling or phonons, as the bare bands' conductivity masses, averaged over each edge's carriers at 300 K", "program": "The DFT code and BoltzTraP2 26.3.1", "known_error": "In our tests against HSE06 with spin–orbit coupling, r²SCAN's mean masses were 8% off for the electrons of 12 semiconductors and 13% off for the holes of nine, which were mostly too light."}, "notes": ["A carrier's mass is the harmonic mean over directions.", "The distance to the next band is the least at one k-point, among the states within 0.1 eV of the edge.", "The remaining notes are on the crystal's structure and ground state.", "A crystal with this formula and space group has been made, but this one began from another, predicted structure, and needn't have the same arrangement of atoms.", "The gap in r²SCAN is typically 20 to 30% too narrow, by our tests."], "structure": {"cell": {"a": 9.738, "b": 3.261, "c": 7.147, "beta": 104.64}, "sites": [["Al", "4i", 0.115, 0, 0.4313], ["Al", "4i", 0.238, 0, 0.8433], ["O", "4i", 0.0734, 0, 0.6664], ["O", "4i", 0.1923, 0, 0.0869], ["O", "4i", 0.3242, 0, 0.6234]], "relaxed_in": "r²SCAN", "starting_structure": "a calculated one from the Alexandria database"}, "values": {"electron_mass_mₑ": 0.44, "electron_masses_by_direction_mₑ": {"along b": 0.42, "at 21° from [10−1]": 0.43, "at 3° from [101]": 0.46}, "electron_density_of_states_mass_mₑ": 0.43, "effective_density_of_conduction_states_at_300_K_per_cm3": 7.1e+18, "conduction_bottom_at": "Γ", "distance_to_the_next_conduction_band_eV": 2.71, "hole_mass_mₑ": 2.2, "hole_masses_by_direction_mₑ": {"along c": 1.1, "along b": 2.5, "normal to the bc plane": 26}, "hole_density_of_states_mass_mₑ": 4.0, "effective_density_of_valence_states_at_300_K_per_cm3": 2e+20, "valence_top_at": "Γ", "distance_to_the_next_valence_band_eV": 0.36}, "ground_state": {"method": "r²SCAN", "program": "dft", "energy_above_hull_meV_per_atom": 88, "magnetic_order": "none"}, "notes_on_the_results": {"notes": ["The remaining notes are on the crystal's structure and ground state.", "The crystal lies 88 meV per atom above another structure of this formula, a measured one (COD 2300448) in space group R-3c."]}, "run_times": {"this_property": ["r²SCAN single point with band energies (10 atoms, 108 k-points, bands at 148 k-points): 12 s on 4 vCPUs (AMD EPYC).", "r²SCAN single point with band energies, 4 runs (10 atoms, 108 k-points): from 6 s (bands at 257 k-points) to 9 s (bands at 320 k-points) on 16 vCPUs (AMD EPYC), summing to 31 s.", "BoltzTraP2, band interpolation and Boltzmann transport (10 atoms, 3 bands, 660 irreducible k-points): 11 s on 4 vCPUs (Intel Xeon).", "Together these used 9.8 vCPU-minutes."]}}